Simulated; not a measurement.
{"formula": "Ni2GeO4", "space_group": "Fd-3m", "property": "refractive index and optical absorption", "method": {"name": "r²SCAN+U by independent particles, moved to HSE06's gap, without excitons, local fields, phonons or spin–orbit coupling", "program": "dft", "known_error": "We have no test on magnets, and in our tests on 54 other crystals with direct gaps over 1.2 eV, it missed the refractive index measured below the gap by 3% on average."}, "notes": ["In a magnet one shift for all transitions is crude, and those within an ion's own shell, which colour many such crystals, are missing. Its magnetic order, with its orbitals, has less symmetry than the given structure, and so adds to any difference between polarisations. Domains, or warmth, would average that part out.", "The onsets share the error of HSE06's gap. In our tests on 44 magnetic insulators of 3d metals, HSE06 missed the measured gap, mostly an edge of absorption, by 0.7 eV on average, and was usually too wide.", "The remaining notes are on the crystal's structure and ground state.", "In our tests on oxides of divalent Mn or Ni, the gap in r²SCAN with a U was mostly too narrow, by up to 1.8 eV.", "r²SCAN+U can choose the wrong magnetic order, or give one to a crystal that really has none."], "caution": "Some of these results are doubtful; see the notes after them.", "structure": {"origin_choice": 2, "cell": {"a": 8.239}, "sites": [["Ni", "16c", 0, 0, 0], ["Ge", "8b", 0.375, 0.375, 0.375], ["O", "32e", 0.2503, 0.2503, 0.2503]], "relaxed_in": "r²SCAN+U (U = 2.4 eV on Ni)", "starting_structure": "a calculated one from the Materials Project"}, "values": {"refractive_index_at_long_wavelengths": 1.99, "electronic_permittivity": 3.94, "refractive_index_at_589_nm": 2.03, "abbe_number": 34, "onset_of_direct_absorption_at_1_per_μm_eV": 4.79, "onset_above_band_gap_eV": 0.89, "onset_of_direct_absorption_at_10_per_μm_eV": 5.23, "direct_absorption_at_589_nm_per_μm": 0, "efficiency_of_an_ideal_solar_cell_0.5_μm_thick_by_direct_absorption_percent": 0.0}, "ground_state": {"method": "r²SCAN+U", "program": "dft", "energy_above_hull_meV_per_atom": 0, "magnetic_order": "antiferromagnetic"}, "notes_on_the_results": {"notes": ["Every transition is moved up by 1.09 eV, which makes the least direct gap 3.91 eV, as in HSE06. That is also its band gap.", "The transition across r²SCAN+U's least direct gap is forbidden or nearly so: its Kane energy 2|p|²/m is under 0.01 eV. The first transition at that point whose mean Kane energy is 1 eV or more lies 1.33 eV higher.", "Direct absorption that is under 1 per μm, but can still matter in a thick piece, begins at the least direct gap of 3.91 eV.", "Some polarisation reaches 1 per μm at 4.72 eV, and at 4.85 eV all of them do, a spread of 0.13 eV.", "Up to 11 eV, the mean ε₂, smoothed, has peaks of 4.4 at 5.9 eV, 3.4 at 7.3 eV and 3.4 at 9.0 eV.", "The order of its spins splits polarisations that the given structure makes alike, so the spread of the onsets is unsure, and the birefringence may owe something to that order.", "The remaining notes are on the crystal's structure and ground state.", "Learned potentials relaxed some other structures of this formula and put them higher, and DFT didn't calculate them, so one may still be lower."]}, "run_times": {"this_property": ["HSE06 single point (28 atoms, 32 k-points, spin-polarised): 4.2 min on 16 vCPUs (AMD EPYC).", "r²SCAN+U single point with independent-particle optics, 2 runs (28 atoms, 216 k-points, spin-polarised): 1.9 min (1 k-point for the optics, 80 empty bands) and 29 min (109 empty bands) on 16 vCPUs (Intel Xeon).", "Together these used 9.3 vCPU-hours."]}}